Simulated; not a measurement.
{"formula": "LaPdAl", "space_group": "P-62m", "property": "orbital make-up of the electronic states", "method": {"name": "r²SCAN, with Löwdin's projections of the states", "program": "our DFT code", "known_error": "In our tests on 61 crystals, our DFT code and VASP agreed within 0.05 eV on a centre and 1 point on a share nine times in ten, but another choice of orbitals often changes a share by 10 to 60% of itself, and typically moves a centre by 0.1 eV, or by 0.3 for an early metal's d and 0.7 for a metal's p."}, "notes": ["Our DFT code projects the states on free atoms' orbitals, made orthogonal by Löwdin's method, and our own script averages over energy, so counts and shares are approximate.", "A shell's centre is the mean energy of the middle 80% of its filled states, over all its element's atoms, and its marks are the means around their 10% and 90% points. Its count includes its share of the bonds, so a formally empty shell has one too.", "Energies are from the Fermi level, and states are counted down to −12 eV, or −17 for La 5d and Al 3p. A shell may have gaps between its marks, so its centre is a mean and needn't be a level. Weight in a distant band can pull a mark far out, and the centre too.", "Densities of states are of both spins, and are converged to about 5%, except beside narrow peaks and in dips. Those at the Fermi level are averaged over about 0.1 eV, so beside a steep edge they take in its tail.", "The rest of the states lies in shells that aren't named, such as most elements' outer s, or in no orbital, as between the atoms. Most metals' empty p shells aren't projected on, so their neighbours' counts and shares take in part of that weight.", "The d shell of La is wide enough to take in part of the neighbours' states, so its weight in the filled states and at the Fermi level can be too high.", "The f shell of La is empty in the free atom, so its count is mixed in from other states, and its weight in the filled states and at the Fermi level depends much on the projection."], "structure": {"cell": {"a": 7.31, "c": 4.286}, "sites": [["La", "3f", 0.4222, 0, 0], ["Pd", "1a", 0, 0, 0], ["Pd", "2d", "1/3", "2/3", 0.5], ["Al", "3g", 0.7777, 0, 0.5]], "relaxed_in": "r²SCAN", "starting_structure": "a calculated one from the Alexandria database"}, "values": {"filled_shells": {"La 5d": {"electrons_per_atom": 2.2, "centre_eV": -2.27, "lower_mark_eV": -4.9, "upper_mark_eV": -0.3}, "La 4f": {"electrons_per_atom": 0.2, "centre_eV": -1.88, "lower_mark_eV": -4.0, "upper_mark_eV": -0.2}, "Pd 4d": {"electrons_per_atom": 9.2, "centre_eV": -3.54, "lower_mark_eV": -4.3, "upper_mark_eV": -2.7}, "Al 3p": {"electrons_per_atom": 2.1, "centre_eV": -2.3, "lower_mark_eV": -5.5, "upper_mark_eV": -0.3}}, "states_at_the_fermi_level_per_eV_per_atom": 0.68, "mean_states_per_eV_per_atom_in_ranges_from_the_fermi_level": {"−1.5 to 0 eV": 0.52, "−0.3 to 0 eV": 0.55, "0 to 0.3 eV": 0.64, "0 to 1.5 eV": 0.6}, "shares_at_the_fermi_level_percent": {"La 5d": 38, "Al 3p": 36, "Pd 4d": 10, "La 4f": 6, "the rest": 10}, "states_at_the_fermi_level_per_eV_per_atom_of_its_element": {"La 5d": 0.78, "La 4f": 0.13, "Pd 4d": 0.21, "Al 3p": 0.74}}, "ground_state": {"method": "r²SCAN", "program": "our DFT code", "energy_above_hull_meV_per_atom": 0, "magnetic_order": "none"}, "notes_on_the_results": {"notes": ["Within 1.5 eV of the Fermi level the density of states, per eV and atom and averaged over about 0.1 eV, is highest (1.06) at the upper end of that range. Within 1.5 eV of the Fermi level it is lowest (0.17) at −1.25 eV."]}, "run_times": {"this_property": ["Our DFT code, r²SCAN single point with density of states (9 atoms, 288 k-points, 1,815-point k-mesh for the density of states): 24 s on 16 vCPUs (AMD EPYC)."]}}